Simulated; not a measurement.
{"formula": "TiAl3", "space_group": "Pm-3m", "property": "relaxed structure and formation energy", "method": {"name": "r²SCAN", "program": "our DFT code", "known_error": "On alloys and other crystals with few anions or none in our tests, it missed measured formation enthalpies by 0.05 eV per atom and volumes by 1.5% on average. Its competing phases and elements may have used one too. Put on one zero, their energies agreed within 0.13 meV per atom in nine of ten, but about one magnetic run in fifty ended in another state."}, "notes": ["A learned potential took the relaxation's first steps, and DFT finished it. No distortion of lower symmetry was looked for, except any that an order of spins or orbitals brings, so the crystal may be unstable against one.", "The hull is built from a list of measured and predicted phases of these elements, in the same method. Most of those were relaxed by a learned potential and then loosely by DFT, which in a few left the potential's cell as it was.", "In our tests the cohesive energies of 22 transition metals missed by 0.4 eV per atom on average, and a compound carries its elements' errors in proportion.", "The states at the Fermi level are averaged over about 0.1 eV.", "The formation energy is relative to ω-Ti (lower in r²SCAN than its usual form) and fcc Al.", "The relaxed crystal is itself among the listed phases, one from the Materials Project."], "structure": {"cell": {"a": 3.956}, "sites": [["Ti", "1a", 0, 0, 0], ["Al", "3c", 0, 0.5, 0.5]], "relaxed_in": "r²SCAN", "before_relaxation": {"source": "a calculated one from the Materials Cloud three-dimensional crystals database, as copied in the data set Massive Atomic Diversity", "space_group": "Pm-3m", "cell": {"a": 3.948}, "sites": [["Ti", "1a", 0, 0, 0], ["Al", "3c", 0, 0.5, 0.5]]}}, "values": {"formation_energy_eV_per_atom": -0.408, "energy_above_hull_meV_per_atom": 33, "cohesive_energy_eV_per_atom": 4.27, "band_gap_eV": 0.0, "states_at_fermi_level_per_eV_per_atom": 0.55, "unenhanced_sommerfeld_coefficient_mJ_per_K2_per_mol_of_atoms": 1.3, "density_g_per_cm3": 3.45, "volume_Å3_per_atom": 15.48, "magnetic_order": "none", "dimensions_of_bonding": 3, "is_polar": false, "nearest_neighbours_Å": {"Ti–Al": 2.8}, "neighbours": {"Ti": "12 Al at 2.80 Å [cuboctahedron]", "Al": "4 Ti at 2.80 Å and 8 Al at 2.80 Å [cuboctahedron]"}, "shortest_distances_of_other_pairs_Å": {"Ti–Ti": 3.96}, "lowest_mixture_of_other_formulas": [{"formula": "Ti3Al7", "space_group": "C2/m", "share_of_atoms": 0.833, "formation_energy_eV_per_atom": -0.445, "structure_is_from": "Alexandria"}, {"formula": "Al", "share_of_atoms": 0.167}], "energy_above_that_mixture_meV_per_atom": -37}, "measured": ["Measured on TiAl3 (phase not stated): band gap 0 eV (metallic, no gap).", "Measured on TiAl3 (I4/mmm): density 3.4 g/cm³.", "Measured on Al3Ti (I4/mmm): density 3.36 g/cm³.", "Measured on Al3Ti (DO22, I4/mmm): formation enthalpy -146.4 kJ/mol (298 K).", "Measured on TiAl3 (I4/mmm): formation enthalpy -34 kcal/mol.", "Measured on TiAl3 (I4/mmm): formation enthalpy -145.2 kJ/mol (from fcc Al and alpha-Ti)."], "repeats": [{"of": "relaxation and ground state", "report": ["VASP relaxed TiAl₃ again in r²SCAN, from our DFT code's structure but with its own starting spins, with VASP's own PAW files and energies of the elements. Our DFT code's values are in brackets.", "It has space group Pm-3m, with a = 3.954 Å (3.956 Å).", "Formation energy: −0.408 eV per atom (−0.408).", "Volume: 15.45 Å³ per atom (15.48).", "Gap: 0.00 eV (0.00)."], "run_times": {"this_calculation": ["The learned potential PET-OMat, finite-difference Hessian to precondition DFT's relaxation, 2 runs (4 atoms): 10 to 12 s each on 4 vCPUs (AMD EPYC)."]}}], "notes_on_the_results": {"notes": ["The crystal lies 33 meV per atom above another structure of this formula, in space group I4/mmm. That structure has a formation energy of −0.440 eV per atom and 15.5 Å³ per atom, and is listed with 8 atoms in its primitive cell. On its own mesh of k-points, that structure's gap is zero in r²SCAN.", "No lower state came from starting with parallel or opposed spins."]}, "run_times": {"relaxation_and_ground_state": ["Our DFT code, r²SCAN single point, 9 runs: from 3 s (4 atoms, 128 k-points, spin-polarised) to 9 s (8 atoms, 432 k-points, spin-polarised, light settings) on 4 vCPUs, summing to 44 s.", "Our DFT code, r²SCAN relaxation, 2 runs (4 atoms): 4 s (3,456 k-points, 2 steps) and 6 s (686 k-points, 4 steps) on 4 vCPUs.", "Our DFT code, r²SCAN single point with band energies (4 atoms, 686 k-points, bands at 140 k-points): 5 s on 4 vCPUs (Intel Xeon 6975P-C).", "Together these used 3.9 vCPU-minutes."]}}